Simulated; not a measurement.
{"formula": "Na4Si2S5", "space_group": "P-1", "property": "refractive index and optical absorption", "method": {"name": "r²SCAN by independent particles, moved to HSE06's gap, without excitons, local fields, phonons or spin–orbit coupling", "program": "dft", "known_error": "In our tests on 54 crystals with direct gaps over 1.2 eV, it missed the refractive index measured below the gap by 3% on average, while Abbe numbers were about a quarter too high, and absorption near the edge was often only half the measured."}, "notes": ["Coordinates of k are in the reciprocal axes of the conventional cell.", "The remaining notes are on the crystal's structure and ground state.", "The gap in r²SCAN is typically 20 to 30% too narrow, by our tests."], "values": {"refractive_index_at_long_wavelengths": 2.06, "electronic_permittivity": 4.25, "refractive_index_at_589_nm": 2.14, "refractive_index_at_589_nm_by_polarisation": {"perpendicular to the ac plane": 2.05, "at 3° from a": 2.16, "at 17° from c": 2.19}, "birefringence_at_long_wavelengths": 0.116, "birefringence_at_589_nm": 0.132, "abbe_number": 20, "onset_of_direct_absorption_at_1_per_μm_eV": 4.33, "onset_above_band_gap_eV": 0.13, "onset_of_direct_absorption_at_10_per_μm_eV": 4.64, "direct_absorption_at_589_nm_per_μm": 0, "efficiency_of_an_ideal_solar_cell_0.5_μm_thick_by_direct_absorption_percent": 0.0}, "structure": {"cell": {"a": 6.736, "b": 7.711, "c": 10.028, "alpha": 73.37, "beta": 70.35, "gamma": 80.82}, "sites": [["Na", "1a", 0, 0, 0], ["Na", "1h", 0.5, 0.5, 0.5], ["Na", "2i", 0.078, 0.4816, 0.3153], ["Na", "2i", 0.204, 0.0018, 0.5949], ["Na", "2i", 0.27, 0.509, 0.899], ["Si", "2i", 0.3806, 0.1548, 0.1655], ["Si", "2i", 0.4263, 0.8403, 0.2273], ["S", "2i", 0.0739, 0.2425, 0.1524], ["S", "2i", 0.1753, 0.7486, 0.4177], ["S", "2i", 0.2729, 0.2488, 0.7498], ["S", "2i", 0.3748, 0.7487, 0.0494], ["S", "2i", 0.4548, 0.247, 0.3199]], "relaxed_in": "r²SCAN", "starting_structure": "a guess, made by putting other elements into another crystal's structure, and relaxing or resizing it with learned potentials"}, "ground_state": {"method": "r²SCAN", "program": "dft", "energy_above_hull_meV_per_atom": 0, "magnetic_order": "none"}, "notes_on_the_results": {"notes": ["Every transition is moved up by 0.53 eV, which makes the least direct gap 4.23 eV, as in HSE06. The band gap in HSE06 is 4.20 eV, and without phonons nothing is absorbed between the two.", "The transition across r²SCAN's least direct gap, at the zone-boundary point k = (0.5, 0.5, 0), is forbidden or nearly so: its Kane energy 2|p|²/m is under 0.01 eV. The first transition at that point whose mean Kane energy is 1 eV or more lies 0.41 eV higher.", "Some polarisation reaches 1 per μm at 4.29 eV, and at 4.44 eV all of them do, a spread of 0.15 eV. The first polarisation lies at 21° from a and the last at 32° from b, 84° apart.", "Up to 11 eV, the mean ε₂, smoothed by 0.1 eV, has a peak of 7.5 at 7.7 eV.", "The onsets share the error of HSE06's gap. In our tests on crystals other than halides to which it gave 4 to 6 eV, HSE06 missed 14 measured band gaps by 0.4 eV on average, nearly always too narrow, and 28 edges of absorption by as much, either way."]}, "run_times": {"this_property": ["HSE06 single point with band energies (22 atoms, 12 k-points, bands at 6 k-points): 38 s on 16 vCPUs (Intel Xeon).", "r²SCAN single point with independent-particle optics (22 atoms, 40 k-points, 20-point k-mesh for the optics, 163 bands, k·p interpolation between the k-points): 56 s on 16 vCPUs (Intel Xeon).", "r²SCAN single point with independent-particle optics (22 atoms, 40 k-points, 1 k-point for the optics, 47 empty bands): 16 s on 16 vCPUs (Intel Xeon).", "Together these used 29 vCPU-minutes."]}}